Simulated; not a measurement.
{"formula": "CuSnSbTe3", "space_group": "P2_1/m", "property": "band gap", "method": {"name": "HSE06, without phonons or spin–orbit coupling, but for the values that name the coupling", "program": "dft", "known_error": "In our tests HSE06 closed several narrow gaps, of up to 0.3 eV, and an optical one of 0.75 eV. A zero can also be false where the real crystal has a lower symmetry."}, "notes": ["The calculation keeps the crystal's symmetry, so it could miss a gap that needs orbitals or charges to order, or atoms to pair.", "The remaining notes are on the crystal's structure and ground state.", "r²SCAN+rVV10 puts Cu's and Ag's filled d levels too high, so such a compound's gap is typically 0.6 to 1.1 eV too narrow, and can close."], "structure": {"cell": {"a": 8.983, "b": 4.278, "c": 9.496, "beta": 104.01}, "sites": [["Cu", "2e", 0.0713, 0.25, 0.025], ["Sn", "2e", 0.1652, 0.25, 0.6825], ["Sb", "2e", 0.6585, 0.25, 0.6641], ["Te", "2e", 0.0917, 0.25, 0.3549], ["Te", "2e", 0.5693, 0.25, 0.3154], ["Te", "2e", 0.7703, 0.25, 0.9824]], "relaxed_in": "r²SCAN+rVV10", "starting_structure": "a calculated one from the Alexandria database"}, "values": {"band_gap_eV": 0.0, "band_gap_with_spin_orbit_eV": 0.0}, "ground_state": {"method": "r²SCAN+rVV10", "program": "dft", "energy_above_hull_meV_per_atom": 57, "band_gap_eV": 0.0, "band_gap_with_spin_orbit_eV": 0.0, "magnetic_order": "none"}, "notes_on_the_results": {"notes": ["The valence and conduction bands overlap, by at least 0.41 eV.", "When HSE06 is made self-consistent with spin–orbit coupling, any gap is still under 0.05 eV."]}, "run_times": {"this_property": ["HSE06 single point with band energies (12 atoms, 48 k-points, bands at 11 k-points): 43 s on 16 vCPUs (Intel Xeon).", "HSE06 single point (12 atoms, 48 k-points): 32 s on 16 vCPUs (Intel Xeon).", "HSE06+SOC single point with band energies (12 atoms, 48 k-points, bands at 3 k-points): 13 min on 16 vCPUs (Intel Xeon).", "Together these used 3.8 vCPU-hours."]}}